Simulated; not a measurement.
{"formula": "SrPdSn3", "space_group": "I4mm", "property": "dilute substitutional solute", "of": {"solute": "Cu"}, "method": {"name": "r²SCAN supercell, relaxed in a fixed cell and corrected for its strain", "program": "dft", "known_error": "In pure non-magnetic metals, plain r²SCAN missed 22 measured heats of solution by 0.13 eV on average and up to 0.5, 32 changes of volume by 0.6 Å³ and up to 3.8, with transition metals' the worst, and 18 bindings with a vacancy by 0.07 eV and up to 0.2, and all three heats at saturation were 0.3 to 0.7 eV too high; no compound was checked."}, "notes": ["One atom of Cu took the place of one of Pd or Sn or Sr in a supercell of 50 atoms that repeats every 10.8 Å, and the atoms were relaxed in the fixed cell. Each of four unlike sites was calculated.", "An element's sites are numbered in the order in which the structure lists them.", "The values leave out spin–orbit coupling."], "values": {"replaces": "Pd", "heat_of_solution_from_its_element_eV": 0.09, "chemical_potential_of_the_replaced_atom_for_that_heat_from_its_element_eV": -1.14, "heat_of_solution_at_saturation_eV": 0.14, "change_of_volume_Å3_per_solute_atom": -2.6}, "structure": {"cell": {"a": 4.831, "c": 11.286}, "sites": [["Sr", "2a", 0, 0, 0], ["Pd", "2a", 0, 0, 0.3535], ["Sn", "2a", 0, 0, 0.585], ["Sn", "4b", 0, 0.5, 0.2498]], "relaxed_in": "r²SCAN", "starting_structure": "a measured one from the Crystallography Open Database"}, "ground_state": {"method": "r²SCAN", "program": "dft", "energy_above_hull_meV_per_atom": 0, "magnetic_order": "none"}, "notes_on_the_results": {"notes": ["Its heat of solution on Pd is 0.09 eV, counted from fcc Cu (space group Fm-3m). That is for the growth of the host that favours the solute most, with a chemical potential, counted from the element at 0 K, of −1.14 eV for Pd, in equilibrium with elemental Sn and solid SrSn₂ (structure by analogy). The heat would be 0.72 eV on Sn1, 0.90 eV on Sn2 and 1.29 eV on Sr, in the growth that favours each. So those differences needn't be site preferences. The Cu prefers the site of Pd to that of Sn1 by 0.72 eV where the host is grown poorest in Pd, the site of Pd to that of Sn1 by 0.54 eV where it is poorest in Sn, and the site of Pd to that of Sn1 by 0.59 eV where it is poorest in Sr. At saturation the heat on Pd is 0.14 eV, with chemical potentials, counted from the elements at 0 K, of −0.02 eV for Cu and −1.12 eV for Pd, in equilibrium with elemental Sn and solid SrCuSn₂ from the Materials Project. The higher the heat at saturation, the less dissolves.", "With the Cu on Pd, relaxing moves the nearest atoms: 5 Sn by 0.03 Å inwards on average. The Cu stays on the site, and as nearest neighbours has 5 Sn at 2.56 to 2.66 Å. By the cell's stress and the host's bulk modulus, each atom of Cu would shrink the crystal by 2.6 Å³, or 10% of a mean atom's volume. The Cu has next to no moment.", "On Sn1 the Cu would change the volume by −16.0 Å³, and has 1 Pd at 2.67 Å and 4 Sn at 2.76 Å. On Sn2 it would change the volume by −14.4 Å³, and has 2 Pd at 2.71 to 2.75 Å and 2 Sn at 2.72 Å. On Sr it would change the volume by −2.3 Å³, ends 2.11 Å off the site, and has 4 Sn at 2.67 to 3.03 Å, 2 Pd at 2.78 to 2.81 Å and 1 Sr at 2.98 Å.", "No site between the atoms was calculated. Each cell was relaxed again after the Cu had been pushed 0.3 Å off its place, so that no symmetry could hold it. That gained no more than 0.02 eV. A lower form may still have been missed. Zero-point motion and the entropy of vibrations are left out."]}, "run_times": {"this_property": ["Choice of a supercell: 4 s on 16 vCPUs (Intel Xeon).", "r²SCAN single point, 11 runs: from 17 s (5 atoms, 1,200 k-points) to 5.1 min (50 atoms, 120 k-points) on 16 vCPUs, summing to 24 min.", "r²SCAN relaxation in a fixed cell, 12 runs (50 atoms, 12 k-points): from 52 s (5 steps) to 2.7 min (17 steps) on 16 vCPUs (AMD EPYC), summing to 13 min.", "Together these used 10 vCPU-hours.", "Its runs, timed or not, include those on the perfect crystal, but not any shared ones behind its elements' energies and its competing phases."]}}